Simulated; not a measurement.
{"material": "ZrNi on 4H-SiC(0001)", "family": "contacts to silicon carbide", "design": {"semiconductor": "4H-SiC", "face": "(0001)", "contact": "ZrNi"}, "name": "ZrNi on 4H-SiC(0001)", "semiconductor": "4H-SiC", "semiconductor_face": "(0001)", "contact": "ZrNi", "contact_structure": "relaxed from COD 2310219", "contact_space_group": "Cmcm", "spin": "none, so any magnetic order is left out", "terminating_element": null, "segregated_element": null, "method": "Periodic cells of alternating semiconductor and contact, each with two interfaces and its own orientation of the contact, which takes the strain. The learned potential PET-MAD chose each cell's endings and arrangement. Our DFT code then relaxed all but the semiconductor's middle in r²SCAN (PAW, 480 eV). A barrier joins r²SCAN's Fermi level to the bulk's HSE06 band edges through the electrostatic potential in that middle, with spin–orbit coupling in the valence edge. It is the named face's, and the interface energy is the mean of that face's and the opposite one's. The interface energy is against the bulk semiconductor and the strained contact, whose strain energy is the learned potential's, at the chemical potentials given, which are in the middle of any range that is left free, and against the pure element for any added atoms. That with no reservoir has each cell at the potentials that favour it least, of those that the two crystals allow. A relaxation has settled once its forces are under 0.12 eV/Å and the next step promises under 0.03 eV, or once they are under 0.35 eV/Å and two steps have gained under 0.03 eV.", "check_against_measurements": {"summary": "This method failed its comparison with measurements on such contacts. Against 8 published barriers of cleanly laid or reacted contacts on bare 6H-SiC, it was 0.39 eV off (root mean square), and 0.18 eV too high on average. Seven more, on oxygen-covered 3C-SiC, were 0.71 eV too low. Over all 15, the difference between two contacts was 0.51 eV off, which is worse than the 0.41 eV of predicting none, and had the right sign in only 12 of 23 pairs that differ by 0.2 eV or more. Most compounds, and interface energies, are unchecked. The calculated gaps are 0.11 to 0.14 eV under the measured ones in Hara's thesis (Kyoto University). So these values are this method's, and aren't known to be a real contact's.", "properties": {}}, "notes": ["on this polar face the barrier is rough, as the potential's slope in the semiconductor's middle is followed in a straight line to the face", "every interface is clean and at 0 K; the search lets the outer 3 to 4 Å of each crystal mix, which for a reactive metal can take up most or all of the contact, as that may be only 11 Å thick", "the search is short and can miss the lowest arrangement, and the barriers have no image lowering or band bending", "the k-mesh is shifted to leave out the zone's centre, so states at a band's very edge aren't sampled; a negative barrier means that the Fermi level lies in the band, and its size is rough", "VASP supplied the band edges' small steps from the k-mesh to the true extrema, and the spin–orbit shift", "the search could add or remove outer atoms, so the element that meets the contact needn't be the one that usually ends this face"], "caution": "Some of these results are doubtful; see the notes after them.", "electron_barrier_eV": 0.97, "hole_barrier_eV": 2.16, "hse06_band_gap_eV": 3.14, "interface_energy_J_per_m2": 1.27, "interface_energy_with_no_reservoir_J_per_m2": 1.61, "values_are": "means over the cells", "cells_without_a_result": 0, "barrier_standard_error_eV": 0.14, "barrier_standard_error_is": "from the 0.27 eV by which such a contact's cells usually scatter", "chemical_potentials_against_the_elements_eV": {"Si": -0.36, "C": -0.36, "Zr": -0.46, "Ni": -0.46}, "cells": [{"contact_face": "(130)", "contact_strains_percent": [0.8, 0.5], "area_angstrom2": 57.4, "formula": "C65Ni20Si69Zr20", "electron_barrier_eV": 1.06, "hole_barrier_eV": 2.08, "interface_energy_J_per_m2": 1.28, "rough_electron_barrier_at_the_opposite_face_eV": 1.65, "k_mesh": [4, 4, 1], "largest_force_eV_per_angstrom": 0.052, "relaxation_settled": true, "thickest_mixed_layer_angstrom": 0.3, "contact_atoms": 40, "contact_atoms_over_3.6_angstrom_from_the_semiconductors": 20, "structure_from_the_learned_potential": {"lattice_angstrom": [[-1.538, 7.991, 0.0], [-6.152, -5.327, 0.0], [0.665, -0.633, 35.982]], "species": ["Ni", "Zr", "Zr", "Ni", "Zr", "Zr", "Ni", "Ni", "Si", "Ni", "Si", "Si", "Si", "Si", "Si", "C", "C", "C", "C", "C", "C", "C", "Si", "Si", "Si", "Si", "Si", "Si", "Si", "C", "C", "C", "C", "C", "C", "C", "Si", "Si", "Si", "Si", "Si", "Si", "Si", "C", "C", "C", "C", "C", "C", "C", "Si", "Si", "Si", "Si", "Si", "Si", "Si", "C", "C", "C", "C", "C", "C", "C", "Si", "Si", "Si", "Si", "Si", "Si", "Si", "C", "C", "C", "C", "C", "C", "C", "Si", "Si", "Si", "Si", "Si", "Si", "Si", "C", "C", "C", "C", "C", "C", "C", "Si", "Si", "Si", "Si", "Si", "Si", "Si", "C", "C", "C", "C", "C", "C", "C", "Si", "Si", "Si", "Si", "Si", "Si", "Si", "C", "C", "C", "C", "C", "C", "C", "Si", "Si", "Si", "Si", "Si", "Si", "Si", "C", "C", "C", "C", "C", "C", "C", "Si", "Si", "Si", "Si", "Si", "Si", "Si", "Ni", "C", "C", "Zr", "Ni", "Zr", "Zr", "Zr", "Ni", "Ni", "Ni", "Zr", "Zr", "Zr", "Zr", "Ni", "Ni", "Ni", "Ni", "Zr", "Zr", "Zr", "Zr", "Ni", "Ni", "Ni", "Ni", "Zr", "Zr", "Zr", "Zr", "Ni", "Ni"], "cartesian_positions_angstrom": [[-2.759, -0.464, -14.906], [-6.091, 3.248, -14.415], [-5.278, -1.183, -14.387], [-3.235, 3.556, -14.154], [-2.064, 6.116, -14.138], [-1.46, 1.654, -13.828], [-4.306, 1.165, -13.586], [-3.184, -2.553, -13.408], [-2.924, -0.39, -12.471], [-1.085, 3.661, -12.312], [-6.132, 0.445, -12.31], [-4.52, 2.932, -12.248], [-5.096, -2.897, -12.234], [-1.548, 7.942, -12.171], [-3.002, 4.947, -12.056], [-3.056, -0.062, -10.505], [-1.516, 2.702, -10.451], [-6.143, 0.057, -10.42], [-4.61, 2.696, -10.382], [-4.667, -2.709, -10.377], [-1.551, 7.981, -10.306], [-3.085, 5.297, -10.249], [-3.034, 1.771, -9.895], [-4.616, -0.896, -9.84], [-1.512, 4.424, -9.75], [-1.555, -0.908, -9.743], [-6.142, 1.797, -9.735], [-6.207, -3.54, -9.736], [-4.648, 4.443, -9.713], [-3.068, 1.764, -7.946], [-4.611, -0.889, -7.922], [-6.147, 1.78, -7.861], [-1.52, 4.441, -7.862], [-1.548, -0.889, -7.862], [-6.164, -3.553, -7.852], [-4.632, 4.434, -7.845], [-4.601, 0.885, -7.27], [-3.07, 3.538, -7.265], [-1.55, 0.889, -7.244], [-6.142, -1.775, -7.241], [-3.085, -1.775, -7.24], [-1.538, 6.214, -7.238], [-6.164, 3.551, -7.221], [-1.543, 0.889, -5.348], [-3.074, 3.545, -5.361], [-6.144, -1.773, -5.346], [-1.539, 6.216, -5.346], [-3.079, -1.776, -5.347], [-4.608, 0.886, -5.364], [-6.156, 3.55, -5.336], [-6.155, -3.55, -4.722], [-1.538, 4.437, -4.729], [-4.612, -0.886, -4.723], [-6.149, 1.772, -4.726], [-1.54, -0.887, -4.724], [-3.077, 1.775, -4.726], [-4.612, 4.436, -4.727], [-6.152, -3.552, -2.836], [-1.538, 4.44, -2.836], [-4.614, -0.888, -2.836], [-6.152, 1.776, -2.836], [-1.538, -0.888, -2.836], [-3.076, 1.776, -2.836], [-4.614, 4.44, -2.836], [-4.614, -2.664, -2.205], [-6.152, 0.0, -2.205], [-3.076, 0.0, -2.205], [-4.614, 2.664, -2.205], [0.0, 0.0, -2.205], [-1.538, 2.664, -2.205], [-3.076, 5.327, -2.205], [-4.614, -2.664, -0.312], [-6.152, 0.0, -0.312], [-3.076, 0.0, -0.312], [-4.614, 2.664, -0.312], [0.0, 0.0, -0.312], [-1.538, 2.664, -0.312], [-3.076, 5.327, -0.312], [-6.152, -3.552, 0.312], [-1.538, 4.44, 0.312], [-4.614, -0.888, 0.312], [-6.152, 1.776, 0.312], [-1.538, -0.888, 0.312], [-3.076, 1.776, 0.312], [-4.614, 4.44, 0.312], [-6.152, -3.552, 2.199], [-1.538, 4.44, 2.199], [-4.614, -0.888, 2.199], [-6.152, 1.776, 2.199], [-1.538, -0.888, 2.199], [-3.076, 1.776, 2.199], [-4.614, 4.44, 2.199], [-1.538, 0.888, 2.83], [-3.076, 3.552, 2.83], [-6.152, -1.776, 2.83], [-1.538, 6.215, 2.83], [-3.076, -1.776, 2.83], [-4.614, 0.888, 2.83], [-6.152, 3.552, 2.83], [-1.537, 0.883, 4.732], [-3.07, 3.549, 4.727], [-6.154, -1.774, 4.738], [-1.542, 6.216, 4.736], [-3.072, -1.772, 4.724], [-4.61, 0.898, 4.73], [-6.156, 3.556, 4.727], [-6.161, -3.555, 5.354], [-1.542, 4.44, 5.358], [-4.607, -0.879, 5.334], [-6.156, 1.78, 5.342], [-1.541, -0.888, 5.362], [-3.064, 1.777, 5.356], [-4.609, 4.44, 5.327], [-4.611, 4.438, 7.206], [-4.599, -0.877, 7.216], [-6.154, 1.777, 7.232], [-6.164, -3.564, 7.259], [-3.051, 1.784, 7.265], [-1.546, 4.446, 7.267], [-1.548, -0.886, 7.279], [-4.607, 2.666, 7.818], [-4.612, -2.66, 7.802], [-6.134, -0.005, 7.839], [-3.104, 5.324, 7.884], [-1.536, 7.972, 7.896], [-3.087, 0.015, 7.902], [-1.517, 2.686, 7.922], [-4.619, -2.669, 9.647], [-4.597, 2.662, 9.68], [-6.099, -0.025, 9.712], [-3.154, 5.326, 9.82], [-7.676, 2.597, 9.832], [-3.116, 0.041, 9.844], [-1.483, 2.74, 9.882], [-6.047, 1.697, 10.351], [-4.739, 4.38, 10.348], [-3.059, 1.866, 10.406], [-1.522, 4.631, 10.415], [-6.055, -3.592, 10.409], [-1.612, -0.88, 10.433], [-4.634, -0.976, 10.453], [-4.66, 2.6, 11.992], [-1.466, 5.195, 12.288], [-4.588, -1.344, 12.324], [-1.479, 7.601, 12.491], [-4.73, -3.433, 12.474], [-1.036, 3.002, 12.516], [-3.662, 5.216, 12.71], [-3.086, 0.388, 12.726], [-5.778, 0.271, 12.874], [-2.88, 2.86, 14.274], [-1.795, -0.995, 14.556], [-5.336, 2.569, 14.544], [-4.573, -1.672, 14.607], [-1.397, 5.216, 14.899], [-0.825, 1.3, 15.149], [-3.511, 0.694, 15.438], [-4.124, 4.764, 15.446], [-6.496, -1.907, 16.609], [-7.354, 2.056, 16.53], [-2.343, -1.114, 17.07], [-3.057, 2.899, 16.943], [-5.407, 0.358, 17.348], [-4.617, -3.614, 17.352], [-1.131, 1.226, 17.799], [-1.928, 5.146, 17.698], [-4.168, -1.495, 18.987], [-5.081, 2.505, 18.819], [-1.608, 7.293, 19.256], [-0.79, 3.355, 19.348], [-3.096, 0.979, 19.743], [-3.818, 4.647, 19.676], [-5.154, -3.764, 19.936], [-5.643, 0.323, 20.05]]}, "structure_relaxed_in_r2scan": {"lattice_angstrom": [[-1.538, 7.991, 0.0], [-6.152, -5.327, 0.0], [0.619, -0.657, 35.992]], "species": ["Ni", "Zr", "Zr", "Ni", "Zr", "Zr", "Ni", "Ni", "Si", "Ni", "Si", "Si", "Si", "Si", "Si", "C", "C", "C", "C", "C", "C", "C", "Si", "Si", "Si", "Si", "Si", "Si", "Si", "C", "C", "C", "C", "C", "C", "C", "Si", "Si", "Si", "Si", "Si", "Si", "Si", "C", "C", "C", "C", "C", "C", "C", "Si", "Si", "Si", "Si", "Si", "Si", "Si", "C", "C", "C", "C", "C", "C", "C", "Si", "Si", "Si", "Si", "Si", "Si", "Si", "C", "C", "C", "C", "C", "C", "C", "Si", "Si", "Si", "Si", "Si", "Si", "Si", "C", "C", "C", "C", "C", "C", "C", "Si", "Si", "Si", "Si", "Si", "Si", "Si", "C", "C", "C", "C", "C", "C", "C", "Si", "Si", "Si", "Si", "Si", "Si", "Si", "C", "C", "C", "C", "C", "C", "C", "Si", "Si", "Si", "Si", "Si", "Si", "Si", "C", "C", "C", "C", "C", "C", "C", "Si", "Si", "Si", "Si", "Si", "Si", "Si", "Ni", "C", "C", "Zr", "Ni", "Zr", "Zr", "Zr", "Ni", "Ni", "Ni", "Zr", "Zr", "Zr", "Zr", "Ni", "Ni", "Ni", "Ni", "Zr", "Zr", "Zr", "Zr", "Ni", "Ni", "Ni", "Ni", "Zr", "Zr", "Zr", "Zr", "Ni", "Ni"], "cartesian_positions_angstrom": [[-2.776, -0.451, -14.958], [-6.134, 3.247, -14.392], [-5.256, -1.184, -14.37], [-3.248, 3.583, -14.237], [-2.095, 6.156, -14.116], [-1.49, 1.66, -13.862], [-4.365, 1.168, -13.61], [-3.171, -2.508, -13.402], [-2.984, -0.336, -12.463], [-1.092, 3.538, -12.29], [-6.19, 0.336, -12.288], [-4.514, 2.97, -12.274], [-5.069, -2.891, -12.22], [-1.574, 7.985, -12.188], [-2.965, 4.934, -12.066], [-3.056, -0.058, -10.503], [-1.507, 2.7, -10.412], [-6.144, 0.062, -10.402], [-4.6, 2.699, -10.403], [-4.664, -2.708, -10.37], [-1.547, 7.988, -10.326], [-3.079, 5.295, -10.263], [-3.034, 1.773, -9.883], [-4.611, -0.894, -9.831], [-1.517, 4.426, -9.735], [-1.552, -0.906, -9.756], [-6.138, 1.809, -9.743], [-6.197, -3.544, -9.724], [-4.638, 4.441, -9.718], [-3.07, 1.766, -7.935], [-4.611, -0.889, -7.911], [-6.143, 1.786, -7.864], [-1.519, 4.443, -7.85], [-1.543, -0.888, -7.867], [-6.161, -3.556, -7.842], [-4.628, 4.437, -7.846], [-4.602, 0.886, -7.268], [-3.071, 3.541, -7.261], [-1.549, 0.888, -7.244], [-6.142, -1.775, -7.237], [-3.081, -1.773, -7.244], [-1.536, 6.22, -7.24], [-6.159, 3.553, -7.221], [-1.543, 0.889, -5.347], [-3.075, 3.546, -5.357], [-6.144, -1.774, -5.343], [-1.538, 6.218, -5.346], [-3.078, -1.775, -5.348], [-4.61, 0.886, -5.36], [-6.154, 3.55, -5.334], [-6.154, -3.551, -4.724], [-1.537, 4.439, -4.73], [-4.611, -0.886, -4.725], [-6.149, 1.773, -4.726], [-1.54, -0.886, -4.726], [-3.077, 1.774, -4.727], [-4.613, 4.438, -4.728], [-6.152, -3.552, -2.836], [-1.538, 4.44, -2.836], [-4.614, -0.888, -2.836], [-6.152, 1.776, -2.836], [-1.538, -0.888, -2.836], [-3.076, 1.776, -2.836], [-4.614, 4.44, -2.836], [-4.614, -2.664, -2.205], [-6.152, 0.0, -2.205], [-3.076, 0.0, -2.205], [-4.614, 2.664, -2.205], [0.0, 0.0, -2.205], [-1.538, 2.664, -2.205], [-3.076, 5.327, -2.205], [-4.614, -2.664, -0.312], [-6.152, 0.0, -0.312], [-3.076, 0.0, -0.312], [-4.614, 2.664, -0.312], [0.0, 0.0, -0.312], [-1.538, 2.664, -0.312], [-3.076, 5.327, -0.312], [-6.152, -3.552, 0.312], [-1.538, 4.44, 0.312], [-4.614, -0.888, 0.312], [-6.152, 1.776, 0.312], [-1.538, -0.888, 0.312], [-3.076, 1.776, 0.312], [-4.614, 4.44, 0.312], [-6.152, -3.552, 2.199], [-1.538, 4.44, 2.199], [-4.614, -0.888, 2.199], [-6.152, 1.776, 2.199], [-1.538, -0.888, 2.199], [-3.076, 1.776, 2.199], [-4.614, 4.44, 2.199], [-1.538, 0.888, 2.83], [-3.076, 3.552, 2.83], [-6.152, -1.776, 2.83], [-1.538, 6.215, 2.83], [-3.076, -1.776, 2.83], [-4.614, 0.888, 2.83], [-6.152, 3.552, 2.83], [-1.534, 0.882, 4.726], [-3.07, 3.548, 4.723], [-6.151, -1.78, 4.735], [-1.54, 6.212, 4.732], [-3.07, -1.774, 4.722], [-4.608, 0.893, 4.728], [-6.154, 3.551, 4.726], [-6.157, -3.56, 5.358], [-1.539, 4.437, 5.356], [-4.606, -0.885, 5.338], [-6.153, 1.774, 5.343], [-1.537, -0.888, 5.359], [-3.06, 1.775, 5.351], [-4.608, 4.438, 5.327], [-4.608, 4.434, 7.201], [-4.6, -0.889, 7.215], [-6.147, 1.768, 7.231], [-6.158, -3.57, 7.263], [-3.044, 1.778, 7.251], [-1.538, 4.443, 7.258], [-1.54, -0.889, 7.269], [-4.596, 2.659, 7.811], [-4.608, -2.67, 7.82], [-6.128, -0.012, 7.854], [-3.098, 5.321, 7.871], [-1.525, 7.963, 7.902], [-3.085, 0.008, 7.888], [-1.513, 2.684, 7.925], [-4.605, -2.684, 9.667], [-4.566, 2.654, 9.665], [-6.094, -0.027, 9.731], [-3.142, 5.334, 9.789], [-7.657, 2.592, 9.843], [-3.114, 0.033, 9.805], [-1.473, 2.744, 9.873], [-6.005, 1.706, 10.367], [-4.705, 4.367, 10.347], [-3.028, 1.844, 10.427], [-1.528, 4.642, 10.428], [-6.055, -3.594, 10.438], [-1.619, -0.875, 10.42], [-4.617, -0.984, 10.463], [-4.66, 2.64, 12.05], [-1.51, 5.177, 12.304], [-4.545, -1.315, 12.338], [-1.495, 7.58, 12.482], [-4.839, -3.414, 12.57], [-1.183, 2.951, 12.504], [-3.72, 5.223, 12.77], [-3.104, 0.42, 12.763], [-5.805, 0.304, 12.911], [-2.869, 2.877, 14.382], [-1.774, -0.949, 14.578], [-5.336, 2.601, 14.537], [-4.574, -1.634, 14.6], [-1.391, 5.258, 14.881], [-0.799, 1.321, 15.152], [-3.535, 0.712, 15.479], [-4.106, 4.81, 15.506], [-6.534, -1.886, 16.566], [-7.371, 2.068, 16.546], [-2.384, -1.075, 17.08], [-3.078, 2.877, 16.974], [-5.424, 0.364, 17.365], [-4.635, -3.585, 17.386], [-1.101, 1.254, 17.827], [-1.985, 5.147, 17.644], [-4.182, -1.506, 19.035], [-5.155, 2.491, 18.851], [-1.632, 7.224, 19.262], [-0.797, 3.421, 19.312], [-3.104, 1.026, 19.757], [-3.87, 4.614, 19.71], [-5.212, -3.769, 19.936], [-5.618, 0.308, 20.105]]}}, {"contact_face": "(010)", "contact_strains_percent": [2.6, -3.2], "area_angstrom2": 65.5, "formula": "C64Ni28Si72Zr31", "electron_barrier_eV": 0.85, "hole_barrier_eV": 2.29, "interface_energy_J_per_m2": 1.3, "rough_electron_barrier_at_the_opposite_face_eV": 1.58, "k_mesh": [6, 2, 1], "largest_force_eV_per_angstrom": 0.088, "relaxation_settled": true, "thickest_mixed_layer_angstrom": 2.5, "contact_atoms": 59, "contact_atoms_over_3.6_angstrom_from_the_semiconductors": 37, "structure_from_the_learned_potential": {"lattice_angstrom": [[0.0, 5.327, 0.0], [-12.303, 0.0, 0.0], [1.367, -0.066, 37.026]], "species": ["Zr", "Zr", "Zr", "Zr", "Zr", "Si", "Zr", "Zr", "Zr", "Zr", "Zr", "Ni", "Ni", "Ni", "Ni", "Zr", "Si", "Si", "Si", "Si", "Si", "Si", "Si", "C", "C", "C", "C", "C", "C", "C", "C", "Si", "Si", "Si", "Si", "Si", "Si", "Si", "Si", "C", "C", "C", "C", "C", "C", "C", "C", "Si", "Si", "Si", "Si", "Si", "Si", "Si", "Si", "C", "C", "C", "C", "C", "C", "C", "C", "Si", "Si", "Si", "Si", "Si", "Si", "Si", "Si", "C", "C", "C", "C", "C", "C", "C", "C", "Si", "Si", "Si", "Si", "Si", "Si", "Si", "Si", "C", "C", "C", "C", "C", "C", "C", "C", "Si", "Si", "Si", "Si", "Si", "Si", "Si", "Si", "C", "C", "C", "C", "C", "C", "C", "C", "Si", "Si", "Si", "Si", "Si", "Si", "Si", "Si", "C", "C", "C", "C", "C", "C", "C", "C", "Si", "Si", "Si", "Si", "Si", "Si", "Si", "Si", "C", "C", "C", "C", "C", "C", "C", "C", "Si", "Si", "Si", "Si", "Si", "Si", "Si", "Si", "Ni", "Ni", "Ni", "Zr", "Zr", "Zr", "Zr", "Ni", "Zr", "Zr", "Zr", "Zr", "Zr", "Zr", "Ni", "Ni", "Ni", "Ni", "Ni", "Ni", "Ni", "Ni", "Ni", "Ni", "Zr", "Zr", "Zr", "Zr", "Zr", "Zr", "Zr", "Zr", "Zr", "Zr", "Ni", "Ni", "Ni", "Ni", "Ni", "Ni", "Ni", "Ni", "Ni", "Ni"], "cartesian_positions_angstrom": [[-6.51, 1.736, -14.837], [-11.227, 2.925, -14.304], [-1.372, 0.603, -14.281], [-8.768, 4.888, -14.373], [-3.746, 3.428, -14.212], [-5.447, 2.075, -12.513], [-8.384, 2.4, -12.272], [-11.115, 0.446, -12.189], [-6.25, 4.689, -12.309], [-1.092, 3.117, -11.945], [-3.45, 0.391, -11.859], [-10.698, 3.105, -11.192], [-3.916, 3.142, -11.185], [-8.759, 5.145, -11.183], [-1.116, 0.541, -11.04], [-6.125, 1.691, -10.024], [-9.361, 1.663, -9.854], [-12.041, 1.821, -9.798], [-2.019, 4.3, -9.749], [-2.725, 1.856, -9.75], [-10.685, 4.725, -9.741], [-7.408, 4.137, -9.747], [-4.905, 4.471, -9.716], [-1.601, 4.438, -7.884], [-9.23, 1.759, -7.914], [-12.272, 1.795, -7.895], [-3.04, 1.78, -7.87], [-10.771, 4.47, -7.882], [-7.679, 4.405, -7.868], [-4.64, 4.432, -7.825], [-6.139, 1.767, -7.797], [-0.02, 3.568, -7.288], [-1.519, 0.888, -7.26], [-9.228, 3.539, -7.275], [-4.61, 0.887, -7.242], [-7.675, 0.874, -7.263], [-3.104, 3.544, -7.211], [-10.754, 0.905, -7.226], [-6.158, 3.517, -7.199], [-12.309, 3.557, -5.381], [-1.525, 0.888, -5.365], [-9.234, 3.545, -5.372], [-10.763, 0.89, -5.348], [-6.155, 3.552, -5.318], [-7.699, 0.879, -5.358], [-3.08, 3.548, -5.335], [-4.596, 0.886, -5.342], [-10.768, 4.436, -4.731], [-12.301, 1.78, -4.728], [-7.696, 4.436, -4.722], [-9.224, 1.774, -4.724], [-4.616, 4.44, -4.711], [-6.15, 1.768, -4.728], [-1.538, 4.44, -4.726], [-3.069, 1.771, -4.719], [-10.765, 4.44, -2.836], [-12.303, 1.776, -2.836], [-7.69, 4.44, -2.836], [-9.227, 1.776, -2.836], [-4.614, 4.44, -2.836], [-6.152, 1.776, -2.836], [-1.538, 4.44, -2.836], [-3.076, 1.776, -2.836], [-9.227, 5.327, -2.205], [-10.765, 2.664, -2.205], [-6.152, 5.327, -2.205], [-7.69, 2.664, -2.205], [-3.076, 5.327, -2.205], [-4.614, 2.664, -2.205], [0.0, 0.0, -2.205], [-1.538, 2.664, -2.205], [-9.227, 5.327, -0.312], [-10.765, 2.664, -0.312], [-6.152, 5.327, -0.312], [-7.69, 2.664, -0.312], [-3.076, 5.327, -0.312], [-4.614, 2.664, -0.312], [0.0, 0.0, -0.312], [-1.538, 2.664, -0.312], [-10.765, 4.44, 0.312], [-12.303, 1.776, 0.312], [-7.69, 4.44, 0.312], [-9.227, 1.776, 0.312], [-4.614, 4.44, 0.312], [-6.152, 1.776, 0.312], [-1.538, 4.44, 0.312], [-3.076, 1.776, 0.312], [-10.765, 4.44, 2.199], [-12.303, 1.776, 2.199], [-7.69, 4.44, 2.199], [-9.227, 1.776, 2.199], [-4.614, 4.44, 2.199], [-6.152, 1.776, 2.199], [-1.538, 4.44, 2.199], [-3.076, 1.776, 2.199], [-12.303, 3.552, 2.83], [-1.538, 0.888, 2.83], [-9.227, 3.552, 2.83], [-10.765, 0.888, 2.83], [-6.152, 3.552, 2.83], [-7.69, 0.888, 2.83], [-3.076, 3.552, 2.83], [-4.614, 0.888, 2.83], [-12.307, 3.555, 4.726], [-1.54, 0.895, 4.736], [-9.227, 3.556, 4.723], [-10.768, 0.891, 4.725], [-6.147, 3.545, 4.732], [-7.686, 0.888, 4.728], [-3.076, 3.555, 4.737], [-4.61, 0.884, 4.738], [-10.769, 4.44, 5.335], [-12.304, 1.783, 5.347], [-7.683, 4.438, 5.338], [-9.229, 1.779, 5.33], [-4.616, 4.434, 5.361], [-6.144, 1.767, 5.356], [-1.538, 4.447, 5.35], [-3.078, 1.783, 5.361], [-9.231, 1.774, 7.216], [-7.682, 4.43, 7.23], [-10.77, 4.44, 7.227], [-6.142, 1.757, 7.264], [-1.534, 4.458, 7.252], [-12.301, 1.794, 7.252], [-4.62, 4.432, 7.271], [-3.078, 1.793, 7.27], [-9.226, 5.322, 7.812], [-7.689, 2.648, 7.829], [-3.085, 0.009, 7.866], [-12.291, 0.022, 7.861], [-10.755, 2.67, 7.86], [-6.157, 5.306, 7.904], [-1.533, 2.687, 7.876], [-4.624, 2.665, 7.914], [-9.232, 5.302, 9.68], [-7.696, 2.617, 9.702], [-3.109, 0.014, 9.747], [-12.273, 0.054, 9.773], [-10.734, 2.671, 9.784], [-6.179, 5.266, 9.846], [-1.528, 2.724, 9.796], [-4.642, 2.664, 9.865], [-9.201, 1.722, 10.333], [-7.769, 4.358, 10.357], [-1.524, 4.529, 10.331], [-3.065, 1.793, 10.359], [-6.203, 1.727, 10.414], [-10.751, 4.454, 10.363], [-12.282, 1.836, 10.426], [-4.596, 4.454, 10.56], [-9.334, 0.071, 11.992], [-7.734, 2.509, 12.008], [-2.466, 0.406, 12.05], [-1.62, 2.888, 12.525], [-10.527, 2.676, 12.621], [-4.686, 2.201, 12.736], [-12.204, 0.078, 12.561], [-4.246, 4.596, 12.865], [-6.713, 5.186, 12.738], [-7.619, 2.384, 14.687], [-9.754, 5.284, 14.698], [-2.414, 0.6, 14.745], [-12.461, 3.396, 15.108], [-5.06, 4.206, 15.231], [-2.77, 3.232, 15.081], [-12.167, 0.785, 15.208], [-7.378, 5.012, 15.409], [-5.044, 1.535, 15.35], [-10.058, 2.652, 15.39], [-1.442, 1.888, 17.014], [-11.068, 4.54, 17.031], [-6.409, 3.057, 17.077], [-3.633, 5.34, 17.072], [-8.742, 1.164, 17.007], [-3.762, 2.599, 17.649], [-1.258, 4.646, 17.758], [-8.756, 3.821, 17.624], [-6.27, 0.523, 17.664], [-11.246, 1.767, 17.647], [-1.242, 1.983, 19.965], [-11.206, 4.405, 19.937], [-6.272, 3.175, 19.744], [-3.757, 5.322, 19.83], [-8.773, 1.156, 19.776], [-3.61, 2.74, 20.406], [-1.399, 4.642, 20.593], [-8.703, 3.839, 20.433], [-6.41, 0.385, 20.317], [-11.1, 1.768, 20.512], [-2.749, 0.696, 22.442], [-12.274, 3.239, 22.223], [-7.589, 2.086, 22.008], [-4.9, 4.341, 21.96], [-9.836, 5.509, 22.111]]}, "structure_relaxed_in_r2scan": {"lattice_angstrom": [[0.0, 5.327, 0.0], [-12.303, 0.0, 0.0], [1.403, -0.119, 37.003]], "species": ["Zr", "Zr", "Zr", "Zr", "Zr", "Si", "Zr", "Zr", "Zr", "Zr", "Zr", "Ni", "Ni", "Ni", "Ni", "Zr", "Si", "Si", "Si", "Si", "Si", "Si", "Si", "C", "C", "C", "C", "C", "C", "C", "C", "Si", "Si", "Si", "Si", "Si", "Si", "Si", "Si", "C", "C", "C", "C", "C", "C", "C", "C", "Si", "Si", "Si", "Si", "Si", "Si", "Si", "Si", "C", "C", "C", "C", "C", "C", "C", "C", "Si", "Si", "Si", "Si", "Si", "Si", "Si", "Si", "C", "C", "C", "C", "C", "C", "C", "C", "Si", "Si", "Si", "Si", "Si", "Si", "Si", "Si", "C", "C", "C", "C", "C", "C", "C", "C", "Si", "Si", "Si", "Si", "Si", "Si", "Si", "Si", "C", "C", "C", "C", "C", "C", "C", "C", "Si", "Si", "Si", "Si", "Si", "Si", "Si", "Si", "C", "C", "C", "C", "C", "C", "C", "C", "Si", "Si", "Si", "Si", "Si", "Si", "Si", "Si", "C", "C", "C", "C", "C", "C", "C", "C", "Si", "Si", "Si", "Si", "Si", "Si", "Si", "Si", "Ni", "Ni", "Ni", "Zr", "Zr", "Zr", "Zr", "Ni", "Zr", "Zr", "Zr", "Zr", "Zr", "Zr", "Ni", "Ni", "Ni", "Ni", "Ni", "Ni", "Ni", "Ni", "Ni", "Ni", "Zr", "Zr", "Zr", "Zr", "Zr", "Zr", "Zr", "Zr", "Zr", "Zr", "Ni", "Ni", "Ni", "Ni", "Ni", "Ni", "Ni", "Ni", "Ni", "Ni"], "cartesian_positions_angstrom": [[-6.589, 1.837, -14.806], [-11.253, 2.938, -14.287], [-1.417, 0.693, -14.261], [-8.769, 4.879, -14.342], [-3.767, 3.491, -14.198], [-5.409, 2.024, -12.536], [-8.342, 2.383, -12.204], [-11.1, 0.511, -12.149], [-6.25, 4.67, -12.282], [-1.026, 3.148, -11.89], [-3.46, 0.352, -11.812], [-10.69, 3.121, -11.201], [-3.899, 3.134, -11.206], [-8.719, 5.207, -11.168], [-1.133, 0.578, -11.028], [-6.115, 1.682, -10.039], [-9.369, 1.668, -9.837], [-12.038, 1.833, -9.788], [-1.936, 4.297, -9.734], [-2.783, 1.844, -9.753], [-10.705, 4.716, -9.735], [-7.429, 4.083, -9.773], [-4.923, 4.395, -9.71], [-1.598, 4.437, -7.876], [-9.237, 1.755, -7.914], [-12.268, 1.79, -7.895], [-3.038, 1.785, -7.872], [-10.776, 4.469, -7.881], [-7.684, 4.394, -7.884], [-4.642, 4.424, -7.822], [-6.138, 1.754, -7.804], [-0.02, 3.561, -7.283], [-1.52, 0.892, -7.26], [-9.23, 3.536, -7.28], [-4.61, 0.878, -7.249], [-7.678, 0.864, -7.279], [-3.104, 3.544, -7.209], [-10.755, 0.903, -7.22], [-6.163, 3.51, -7.208], [-12.309, 3.557, -5.372], [-1.525, 0.888, -5.358], [-9.234, 3.543, -5.37], [-10.764, 0.889, -5.339], [-6.156, 3.553, -5.32], [-7.698, 0.876, -5.361], [-3.082, 3.548, -5.329], [-4.597, 0.887, -5.342], [-10.767, 4.436, -4.733], [-12.301, 1.78, -4.728], [-7.695, 4.435, -4.728], [-9.223, 1.772, -4.728], [-4.618, 4.441, -4.717], [-6.151, 1.77, -4.732], [-1.538, 4.441, -4.728], [-3.071, 1.772, -4.722], [-10.765, 4.44, -2.836], [-12.303, 1.776, -2.836], [-7.69, 4.44, -2.836], [-9.227, 1.776, -2.836], [-4.614, 4.44, -2.836], [-6.152, 1.776, -2.836], [-1.538, 4.44, -2.836], [-3.076, 1.776, -2.836], [-9.227, 5.327, -2.205], [-10.765, 2.664, -2.205], [-6.152, 5.327, -2.205], [-7.69, 2.664, -2.205], [-3.076, 5.327, -2.205], [-4.614, 2.664, -2.205], [0.0, 0.0, -2.205], [-1.538, 2.664, -2.205], [-9.227, 5.327, -0.312], [-10.765, 2.664, -0.312], [-6.152, 5.327, -0.312], [-7.69, 2.664, -0.312], [-3.076, 5.327, -0.312], [-4.614, 2.664, -0.312], [0.0, 0.0, -0.312], [-1.538, 2.664, -0.312], [-10.765, 4.44, 0.312], [-12.303, 1.776, 0.312], [-7.69, 4.44, 0.312], [-9.227, 1.776, 0.312], [-4.614, 4.44, 0.312], [-6.152, 1.776, 0.312], [-1.538, 4.44, 0.312], [-3.076, 1.776, 0.312], [-10.765, 4.44, 2.199], [-12.303, 1.776, 2.199], [-7.69, 4.44, 2.199], [-9.227, 1.776, 2.199], [-4.614, 4.44, 2.199], [-6.152, 1.776, 2.199], [-1.538, 4.44, 2.199], [-3.076, 1.776, 2.199], [-12.303, 3.552, 2.83], [-1.538, 0.888, 2.83], [-9.227, 3.552, 2.83], [-10.765, 0.888, 2.83], [-6.152, 3.552, 2.83], [-7.69, 0.888, 2.83], [-3.076, 3.552, 2.83], [-4.614, 0.888, 2.83], [-12.308, 3.552, 4.724], [-1.541, 0.891, 4.733], [-9.23, 3.552, 4.722], [-10.77, 0.887, 4.725], [-6.15, 3.543, 4.729], [-7.687, 0.886, 4.726], [-3.077, 3.553, 4.734], [-4.61, 0.881, 4.734], [-10.772, 4.436, 5.338], [-12.306, 1.78, 5.35], [-7.686, 4.436, 5.336], [-9.231, 1.775, 5.332], [-4.617, 4.432, 5.36], [-6.145, 1.766, 5.353], [-1.538, 4.443, 5.351], [-3.079, 1.78, 5.36], [-9.233, 1.769, 7.215], [-7.689, 4.427, 7.223], [-10.776, 4.433, 7.228], [-6.144, 1.753, 7.254], [-1.535, 4.452, 7.245], [-12.304, 1.785, 7.25], [-4.623, 4.423, 7.264], [-3.08, 1.785, 7.262], [-9.234, 5.315, 7.815], [-7.689, 2.644, 7.824], [-3.086, 0.001, 7.865], [-12.297, 0.015, 7.875], [-10.759, 2.661, 7.865], [-6.161, 5.301, 7.894], [-1.537, 2.682, 7.878], [-4.624, 2.654, 7.919], [-9.242, 5.29, 9.681], [-7.692, 2.613, 9.694], [-3.103, 0.004, 9.738], [-12.282, 0.045, 9.777], [-10.74, 2.656, 9.778], [-6.18, 5.267, 9.816], [-1.527, 2.716, 9.783], [-4.634, 2.647, 9.858], [-9.202, 1.72, 10.33], [-7.758, 4.362, 10.343], [-1.526, 4.512, 10.368], [-3.046, 1.782, 10.382], [-6.197, 1.717, 10.419], [-10.766, 4.431, 10.385], [-12.294, 1.832, 10.464], [-4.603, 4.447, 10.544], [-9.272, 0.056, 11.966], [-7.773, 2.582, 12.003], [-2.415, 0.438, 12.121], [-1.625, 2.868, 12.628], [-10.529, 2.689, 12.639], [-4.667, 2.297, 12.685], [-12.189, 0.046, 12.572], [-4.246, 4.691, 12.832], [-6.696, 5.278, 12.721], [-7.596, 2.427, 14.712], [-9.749, 5.309, 14.709], [-2.427, 0.627, 14.79], [-12.424, 3.396, 15.12], [-5.045, 4.237, 15.17], [-2.746, 3.268, 15.206], [-12.156, 0.816, 15.237], [-7.356, 5.05, 15.386], [-5.012, 1.569, 15.378], [-10.034, 2.672, 15.406], [-1.419, 1.874, 17.07], [-11.065, 4.544, 17.062], [-6.319, 3.15, 17.086], [-3.676, 5.291, 17.099], [-8.76, 1.144, 17.025], [-3.75, 2.592, 17.642], [-1.26, 4.634, 17.776], [-8.72, 3.821, 17.605], [-6.289, 0.574, 17.626], [-11.228, 1.778, 17.65], [-1.247, 1.991, 19.976], [-11.206, 4.382, 19.947], [-6.272, 3.186, 19.748], [-3.762, 5.35, 19.846], [-8.781, 1.125, 19.804], [-3.624, 2.751, 20.381], [-1.398, 4.673, 20.613], [-8.706, 3.792, 20.426], [-6.4, 0.398, 20.3], [-11.113, 1.748, 20.51], [-2.791, 0.686, 22.507], [-12.254, 3.285, 22.22], [-7.615, 2.05, 22.029], [-4.872, 4.385, 21.922], [-9.859, 5.456, 22.11]]}}, {"contact_face": "(110)", "contact_strains_percent": [1.6, 1.0], "area_angstrom2": 65.5, "formula": "C72Ni26Si72Zr30", "electron_barrier_eV": 0.99, "hole_barrier_eV": 2.15, "interface_energy_J_per_m2": 1.31, "rough_electron_barrier_at_the_opposite_face_eV": 1.3, "k_mesh": [6, 2, 1], "largest_force_eV_per_angstrom": 0.112, "relaxation_settled": true, "thickest_mixed_layer_angstrom": 0.0, "contact_atoms": 56, "contact_atoms_over_3.6_angstrom_from_the_semiconductors": 39, "structure_from_the_learned_potential": {"lattice_angstrom": [[0.0, 5.327, 0.0], [-12.303, 0.0, 0.0], [-2.491, 0.445, 37.346]], "species": ["Zr", "Zr", "Zr", "Ni", "Ni", "Ni", "Ni", "Ni", "Ni", "Zr", "Zr", "Zr", "Zr", "Zr", "Zr", "C", "C", "C", "C", "C", "C", "C", "C", "Si", "Si", "Si", "Si", "Si", "Si", "Si", "Si", "C", "C", "C", "C", "C", "C", "C", "C", "Si", "Si", "Si", "Si", "Si", "Si", "Si", "Si", "C", "C", "C", "C", "C", "C", "C", "C", "Si", "Si", "Si", "Si", "Si", "Si", "Si", "Si", "C", "C", "C", "C", "C", "C", "C", "C", "Si", "Si", "Si", "Si", "Si", "Si", "Si", "Si", "C", "C", "C", "C", "C", "C", "C", "C", "Si", "Si", "Si", "Si", "Si", "Si", "Si", "Si", "C", "C", "C", "C", "C", "C", "C", "C", "Si", "Si", "Si", "Si", "Si", "Si", "Si", "Si", "C", "C", "C", "C", "C", "C", "C", "C", "Si", "Si", "Si", "Si", "Si", "Si", "Si", "Si", "C", "C", "C", "C", "C", "C", "C", "C", "Si", "Si", "Si", "Si", "Si", "Si", "Si", "Si", "C", "C", "C", "C", "C", "C", "C", "C", "Si", "Si", "Si", "Si", "Si", "Si", "Si", "Si", "Ni", "Ni", "Zr", "Zr", "Zr", "Zr", "Zr", "Zr", "Ni", "Ni", "Ni", "Ni", "Ni", "Ni", "Zr", "Zr", "Zr", "Zr", "Zr", "Zr", "Ni", "Ni", "Ni", "Ni", "Ni", "Ni", "Zr", "Zr", "Zr", "Zr", "Zr", "Zr", "Ni", "Ni", "Ni", "Ni", "Ni", "Ni", "Zr", "Zr", "Zr"], "cartesian_positions_angstrom": [[-6.718, 2.638, -14.999], [-2.563, 2.605, -14.999], [-10.778, 2.655, -14.945], [-10.78, 0.141, -14.133], [-6.68, 0.003, -14.098], [-2.59, -0.024, -14.137], [-4.634, 3.726, -13.864], [-8.696, 3.782, -13.632], [-0.574, 3.762, -13.663], [-0.791, 1.102, -12.526], [-8.499, 1.12, -12.526], [-4.619, 0.979, -12.546], [-10.808, 4.05, -12.136], [-2.819, 3.646, -12.065], [-6.42, 3.646, -12.056], [-4.618, 2.625, -10.498], [-6.165, 5.295, -10.452], [-3.065, 5.297, -10.457], [-9.285, 0.049, -10.42], [-12.251, 0.047, -10.421], [-7.716, 2.633, -10.418], [-1.517, 2.634, -10.422], [-10.765, 2.747, -10.287], [-3.064, 1.727, -9.817], [-6.168, 1.726, -9.814], [-4.615, 4.417, -9.797], [-7.777, 4.456, -9.78], [-1.456, 4.456, -9.783], [-9.263, 1.818, -9.746], [-12.271, 1.817, -9.753], [-10.764, 4.533, -9.601], [-3.082, 1.761, -7.912], [-6.146, 1.761, -7.91], [-4.614, 4.42, -7.906], [-7.694, 4.436, -7.892], [-1.536, 4.434, -7.894], [-9.225, 1.781, -7.85], [-12.307, 1.78, -7.854], [-10.766, 4.464, -7.77], [-6.152, 3.536, -7.27], [-3.075, 3.536, -7.27], [-4.614, 0.875, -7.266], [-7.684, 0.886, -7.248], [-1.543, 0.886, -7.251], [-9.217, 3.551, -7.211], [-0.012, 3.55, -7.214], [-10.766, 0.918, -7.193], [-12.31, 3.554, -5.335], [-1.542, 0.886, -5.357], [-9.221, 3.554, -5.333], [-10.766, 0.899, -5.321], [-6.151, 3.547, -5.37], [-7.685, 0.886, -5.355], [-3.076, 3.546, -5.37], [-4.614, 0.88, -5.368], [-10.766, 4.442, -4.716], [-12.31, 1.777, -4.714], [-7.682, 4.44, -4.722], [-9.221, 1.777, -4.714], [-4.614, 4.434, -4.734], [-6.148, 1.773, -4.73], [-1.546, 4.44, -4.723], [-3.08, 1.772, -4.73], [-10.765, 4.44, -2.836], [-12.303, 1.776, -2.836], [-7.69, 4.44, -2.836], [-9.227, 1.776, -2.836], [-4.614, 4.44, -2.836], [-6.152, 1.776, -2.836], [-1.538, 4.44, -2.836], [-3.076, 1.776, -2.836], [-9.227, 5.327, -2.205], [-10.765, 2.664, -2.205], [-6.152, 5.327, -2.205], [-7.69, 2.664, -2.205], [-3.076, 5.327, -2.205], [-4.614, 2.664, -2.205], [0.0, 0.0, -2.205], [-1.538, 2.664, -2.205], [-9.227, 5.327, -0.312], [-10.765, 2.664, -0.312], [-6.152, 5.327, -0.312], [-7.69, 2.664, -0.312], [-3.076, 5.327, -0.312], [-4.614, 2.664, -0.312], [0.0, 0.0, -0.312], [-1.538, 2.664, -0.312], [-10.765, 4.44, 0.312], [-12.303, 1.776, 0.312], [-7.69, 4.44, 0.312], [-9.227, 1.776, 0.312], [-4.614, 4.44, 0.312], [-6.152, 1.776, 0.312], [-1.538, 4.44, 0.312], [-3.076, 1.776, 0.312], [-10.765, 4.44, 2.199], [-12.303, 1.776, 2.199], [-7.69, 4.44, 2.199], [-9.227, 1.776, 2.199], [-4.614, 4.44, 2.199], [-6.152, 1.776, 2.199], [-1.538, 4.44, 2.199], [-3.076, 1.776, 2.199], [-12.303, 3.552, 2.83], [-1.538, 0.888, 2.83], [-9.227, 3.552, 2.83], [-10.765, 0.888, 2.83], [-6.152, 3.552, 2.83], [-7.69, 0.888, 2.83], [-3.076, 3.552, 2.83], [-4.614, 0.888, 2.83], [-12.292, 3.552, 4.732], [-1.529, 0.892, 4.727], [-9.228, 3.547, 4.743], [-10.76, 0.888, 4.746], [-6.161, 3.552, 4.727], [-7.699, 0.884, 4.741], [-3.072, 3.557, 4.717], [-4.62, 0.894, 4.721], [-10.758, 4.438, 5.366], [-12.293, 1.78, 5.356], [-7.696, 4.436, 5.363], [-9.229, 1.777, 5.379], [-4.62, 4.442, 5.318], [-6.165, 1.776, 5.344], [-1.528, 4.44, 5.329], [-3.073, 1.779, 5.32], [-4.62, 4.44, 7.197], [-3.075, 1.777, 7.204], [-1.524, 4.438, 7.219], [-6.166, 1.774, 7.242], [-7.693, 4.437, 7.275], [-12.294, 1.787, 7.266], [-10.755, 4.439, 7.279], [-9.228, 1.784, 7.303], [-4.621, 2.667, 7.796], [-3.076, 5.316, 7.783], [-6.146, 5.322, 7.854], [-1.545, 2.666, 7.846], [-12.296, 5.332, 7.862], [-7.686, 2.671, 7.925], [-9.222, 5.332, 7.92], [-10.766, 2.675, 7.941], [-4.636, 2.653, 9.663], [-3.078, 5.29, 9.649], [-6.123, 5.308, 9.766], [-12.294, 0.009, 9.765], [-1.576, 2.662, 9.762], [-9.218, 0.011, 9.842], [-7.679, 2.681, 9.863], [-10.782, 2.687, 9.888], [-3.143, 1.714, 10.222], [-6.114, 1.74, 10.366], [-1.527, 4.474, 10.334], [-4.582, 4.406, 10.343], [-0.05, 1.76, 10.412], [-7.658, 4.497, 10.494], [-9.221, 1.774, 10.481], [-10.775, 4.504, 10.505], [-4.552, 2.649, 11.838], [-3.034, 0.016, 11.88], [-1.89, 2.691, 12.34], [-7.473, 2.678, 12.52], [-10.897, 2.683, 12.552], [-9.16, 0.048, 12.935], [-0.314, 0.067, 12.857], [-5.594, 0.088, 12.871], [-5.226, 2.662, 14.073], [-9.152, 2.744, 14.41], [-3.124, 1.155, 14.124], [-0.765, 2.825, 14.404], [-7.161, 1.16, 14.71], [-11.172, 1.223, 14.794], [-3.139, 3.856, 15.098], [-7.068, 3.839, 15.462], [-11.145, 3.944, 15.494], [-4.957, 1.108, 16.163], [-9.128, 1.03, 16.357], [-1.183, 1.011, 16.138], [-5.008, 3.704, 17.04], [-9.15, 3.685, 17.194], [-1.058, 3.66, 16.972], [-3.037, 2.148, 17.625], [-7.065, 2.125, 17.608], [-11.287, 2.096, 17.517], [-3.021, 4.755, 18.425], [-7.052, 4.779, 18.476], [-11.309, 4.788, 18.468], [-5.055, 2.128, 19.3], [-9.203, 2.134, 19.321], [-0.978, 2.134, 19.285], [-5.06, 4.791, 20.212], [-9.193, 4.77, 20.115], [-0.976, 4.784, 20.203], [-3.008, 3.197, 20.669], [-7.13, 3.226, 20.686], [-11.247, 3.191, 20.667], [-3.011, 0.493, 21.552], [-7.146, 0.538, 21.515], [-11.222, 0.486, 21.56]]}, "structure_relaxed_in_r2scan": {"lattice_angstrom": [[0.0, 5.327, 0.0], [-12.303, 0.0, 0.0], [-2.414, 0.333, 37.363]], "species": ["Zr", "Zr", "Zr", "Ni", "Ni", "Ni", "Ni", "Ni", "Ni", "Zr", "Zr", "Zr", "Zr", "Zr", "Zr", "C", "C", "C", "C", "C", "C", "C", "C", "Si", "Si", "Si", "Si", "Si", "Si", "Si", "Si", "C", "C", "C", "C", "C", "C", "C", "C", "Si", "Si", "Si", "Si", "Si", "Si", "Si", "Si", "C", "C", "C", "C", "C", "C", "C", "C", "Si", "Si", "Si", "Si", "Si", "Si", "Si", "Si", "C", "C", "C", "C", "C", "C", "C", "C", "Si", "Si", "Si", "Si", "Si", "Si", "Si", "Si", "C", "C", "C", "C", "C", "C", "C", "C", "Si", "Si", "Si", "Si", "Si", "Si", "Si", "Si", "C", "C", "C", "C", "C", "C", "C", "C", "Si", "Si", "Si", "Si", "Si", "Si", "Si", "Si", "C", "C", "C", "C", "C", "C", "C", "C", "Si", "Si", "Si", "Si", "Si", "Si", "Si", "Si", "C", "C", "C", "C", "C", "C", "C", "C", "Si", "Si", "Si", "Si", "Si", "Si", "Si", "Si", "C", "C", "C", "C", "C", "C", "C", "C", "Si", "Si", "Si", "Si", "Si", "Si", "Si", "Si", "Ni", "Ni", "Zr", "Zr", "Zr", "Zr", "Zr", "Zr", "Ni", "Ni", "Ni", "Ni", "Ni", "Ni", "Zr", "Zr", "Zr", "Zr", "Zr", "Zr", "Ni", "Ni", "Ni", "Ni", "Ni", "Ni", "Zr", "Zr", "Zr", "Zr", "Zr", "Zr", "Ni", "Ni", "Ni", "Ni", "Ni", "Ni", "Zr", "Zr", "Zr"], "cartesian_positions_angstrom": [[-6.786, 2.728, -14.991], [-2.595, 2.661, -14.997], [-10.789, 2.713, -14.946], [-10.78, 0.14, -14.156], [-6.727, 0.106, -14.058], [-2.634, 0.008, -14.174], [-4.675, 3.787, -13.875], [-8.74, 3.836, -13.598], [-0.616, 3.746, -13.693], [-0.893, 1.162, -12.495], [-8.62, 1.199, -12.525], [-4.59, 0.984, -12.508], [-10.974, 4.075, -12.142], [-2.872, 3.647, -12.087], [-6.404, 3.668, -12.07], [-4.611, 2.636, -10.498], [-6.135, 5.299, -10.441], [-3.062, 5.31, -10.457], [-9.266, 0.047, -10.42], [-12.246, 0.033, -10.419], [-7.702, 2.631, -10.43], [-1.515, 2.632, -10.428], [-10.751, 2.74, -10.311], [-3.054, 1.738, -9.813], [-6.165, 1.734, -9.813], [-4.604, 4.422, -9.79], [-7.76, 4.453, -9.789], [-1.456, 4.441, -9.792], [-9.251, 1.816, -9.749], [-12.259, 1.809, -9.765], [-10.737, 4.523, -9.624], [-3.077, 1.764, -7.902], [-6.141, 1.765, -7.903], [-4.604, 4.42, -7.896], [-7.689, 4.437, -7.89], [-1.529, 4.436, -7.891], [-9.22, 1.784, -7.849], [-12.299, 1.781, -7.859], [-10.759, 4.461, -7.788], [-6.147, 3.539, -7.269], [-3.068, 3.538, -7.267], [-4.609, 0.878, -7.266], [-7.681, 0.888, -7.252], [-1.535, 0.887, -7.256], [-9.212, 3.551, -7.218], [-0.004, 3.549, -7.225], [-10.761, 0.916, -7.206], [-12.305, 3.554, -5.337], [-1.538, 0.885, -5.354], [-9.22, 3.555, -5.333], [-10.763, 0.898, -5.324], [-6.149, 3.547, -5.363], [-7.683, 0.886, -5.352], [-3.072, 3.546, -5.362], [-4.611, 0.881, -5.362], [-10.763, 4.443, -4.719], [-12.307, 1.777, -4.719], [-7.681, 4.44, -4.725], [-9.22, 1.778, -4.718], [-4.611, 4.435, -4.735], [-6.147, 1.773, -4.732], [-1.541, 4.439, -4.726], [-3.075, 1.772, -4.732], [-10.765, 4.44, -2.836], [-12.303, 1.776, -2.836], [-7.69, 4.44, -2.836], [-9.227, 1.776, -2.836], [-4.614, 4.44, -2.836], [-6.152, 1.776, -2.836], [-1.538, 4.44, -2.836], [-3.076, 1.776, -2.836], [-9.227, 5.327, -2.205], [-10.765, 2.664, -2.205], [-6.152, 5.327, -2.205], [-7.69, 2.664, -2.205], [-3.076, 5.327, -2.205], [-4.614, 2.664, -2.205], [0.0, 0.0, -2.205], [-1.538, 2.664, -2.205], [-9.227, 5.327, -0.312], [-10.765, 2.664, -0.312], [-6.152, 5.327, -0.312], [-7.69, 2.664, -0.312], [-3.076, 5.327, -0.312], [-4.614, 2.664, -0.312], [0.0, 0.0, -0.312], [-1.538, 2.664, -0.312], [-10.765, 4.44, 0.312], [-12.303, 1.776, 0.312], [-7.69, 4.44, 0.312], [-9.227, 1.776, 0.312], [-4.614, 4.44, 0.312], [-6.152, 1.776, 0.312], [-1.538, 4.44, 0.312], [-3.076, 1.776, 0.312], [-10.765, 4.44, 2.199], [-12.303, 1.776, 2.199], [-7.69, 4.44, 2.199], [-9.227, 1.776, 2.199], [-4.614, 4.44, 2.199], [-6.152, 1.776, 2.199], [-1.538, 4.44, 2.199], [-3.076, 1.776, 2.199], [-12.303, 3.552, 2.83], [-1.538, 0.888, 2.83], [-9.227, 3.552, 2.83], [-10.765, 0.888, 2.83], [-6.152, 3.552, 2.83], [-7.69, 0.888, 2.83], [-3.076, 3.552, 2.83], [-4.614, 0.888, 2.83], [-12.3, 3.555, 4.724], [-1.535, 0.894, 4.724], [-9.234, 3.551, 4.732], [-10.767, 0.89, 4.741], [-6.164, 3.553, 4.721], [-7.705, 0.888, 4.735], [-3.078, 3.558, 4.714], [-4.624, 0.895, 4.719], [-10.766, 4.438, 5.366], [-12.301, 1.786, 5.359], [-7.702, 4.437, 5.359], [-9.237, 1.784, 5.378], [-4.624, 4.443, 5.321], [-6.17, 1.778, 5.344], [-1.534, 4.442, 5.332], [-3.079, 1.781, 5.326], [-4.627, 4.441, 7.197], [-3.084, 1.781, 7.207], [-1.533, 4.442, 7.213], [-6.177, 1.776, 7.235], [-7.705, 4.438, 7.257], [-12.306, 1.795, 7.26], [-10.767, 4.442, 7.265], [-9.242, 1.793, 7.29], [-4.635, 2.667, 7.804], [-3.081, 5.316, 7.792], [-6.161, 5.32, 7.85], [-1.552, 2.675, 7.855], [-12.303, 5.342, 7.862], [-7.699, 2.673, 7.925], [-9.236, 5.34, 7.903], [-10.778, 2.682, 7.952], [-4.649, 2.656, 9.67], [-3.078, 5.289, 9.656], [-6.158, 5.296, 9.736], [-12.299, 0.029, 9.733], [-1.583, 2.676, 9.768], [-9.24, 0.024, 9.786], [-7.693, 2.673, 9.859], [-10.798, 2.694, 9.898], [-3.14, 1.725, 10.204], [-6.136, 1.708, 10.356], [-1.499, 4.481, 10.378], [-4.61, 4.43, 10.37], [-0.073, 1.758, 10.452], [-7.711, 4.504, 10.496], [-9.233, 1.764, 10.505], [-10.781, 4.534, 10.522], [-4.623, 2.611, 11.794], [-3.021, 0.118, 11.875], [-1.993, 2.731, 12.406], [-7.425, 2.701, 12.542], [-10.919, 2.713, 12.57], [-9.173, 0.058, 13.041], [-0.351, 0.069, 13.009], [-5.339, 0.108, 13.12], [-5.095, 2.685, 14.104], [-9.095, 2.679, 14.407], [-2.992, 1.073, 14.274], [-0.746, 2.738, 14.402], [-7.094, 1.153, 14.72], [-11.103, 1.18, 14.808], [-3.058, 3.785, 15.304], [-7.021, 3.789, 15.492], [-11.092, 3.847, 15.524], [-4.931, 1.082, 16.247], [-9.077, 1.022, 16.392], [-1.063, 0.995, 16.228], [-4.967, 3.688, 17.127], [-9.1, 3.682, 17.232], [-0.98, 3.646, 17.06], [-2.985, 2.112, 17.679], [-7.023, 2.1, 17.682], [-11.22, 2.073, 17.624], [-2.971, 4.722, 18.505], [-7.001, 4.734, 18.525], [-11.251, 4.742, 18.515], [-5.012, 2.091, 19.348], [-9.139, 2.09, 19.365], [-0.937, 2.084, 19.339], [-5.018, 4.75, 20.263], [-9.147, 4.716, 20.137], [-0.925, 4.742, 20.246], [-2.964, 3.143, 20.718], [-7.09, 3.165, 20.727], [-11.198, 3.118, 20.676], [-2.971, 0.454, 21.599], [-7.128, 0.48, 21.558], [-11.159, 0.434, 21.594]]}}, {"contact_face": "(111)", "contact_strains_percent": [6.1, 0.6], "area_angstrom2": 57.4, "formula": "C56Ni24Si63Zr23", "electron_barrier_eV": 1.0, "hole_barrier_eV": 2.14, "interface_energy_J_per_m2": 1.18, "rough_electron_barrier_at_the_opposite_face_eV": 1.73, "k_mesh": [6, 4, 1], "largest_force_eV_per_angstrom": 0.077, "relaxation_settled": true, "thickest_mixed_layer_angstrom": 0.8, "contact_atoms": 47, "contact_atoms_over_3.6_angstrom_from_the_semiconductors": 29, "structure_from_the_learned_potential": {"lattice_angstrom": [[0.0, 5.327, 0.0], [-10.765, -2.664, 0.0], [0.689, 2.332, 35.878]], "species": ["Ni", "Ni", "Zr", "Zr", "Zr", "Zr", "Ni", "Ni", "Zr", "Zr", "Ni", "Zr", "Ni", "Ni", "Ni", "Zr", "Si", "Si", "Si", "Si", "Si", "Si", "C", "C", "C", "C", "C", "C", "C", "Si", "Si", "Si", "Si", "Si", "Si", "Si", "C", "C", "C", "C", "C", "C", "C", "Si", "Si", "Si", "Si", "Si", "Si", "Si", "C", "C", "C", "C", "C", "C", "C", "Si", "Si", "Si", "Si", "Si", "Si", "Si", "C", "C", "C", "C", "C", "C", "C", "Si", "Si", "Si", "Si", "Si", "Si", "Si", "C", "C", "C", "C", "C", "C", "C", "Si", "Si", "Si", "Si", "Si", "Si", "Si", "C", "C", "C", "C", "C", "C", "C", "Si", "Si", "Si", "Si", "Si", "Si", "Si", "C", "C", "C", "C", "C", "C", "C", "Si", "Si", "Si", "Si", "Si", "Si", "Si", "C", "C", "C", "C", "C", "C", "C", "Si", "Si", "Si", "Si", "Si", "Si", "Si", "Ni", "Ni", "Ni", "Zr", "Zr", "Ni", "Si", "Zr", "Ni", "Zr", "Ni", "Zr", "Zr", "Zr", "Ni", "Ni", "Ni", "Ni", "Zr", "Zr", "Zr", "Zr", "Ni", "Ni", "Ni", "Ni", "Zr", "Zr", "Zr", "Zr", "Ni", "Ni"], "cartesian_positions_angstrom": [[-9.968, 0.099, -14.454], [-4.434, 1.435, -14.335], [-4.899, -1.278, -14.189], [-10.556, -2.531, -13.89], [-7.203, 1.198, -13.707], [-1.928, 2.716, -13.653], [-8.148, -1.565, -13.66], [-2.404, -0.014, -13.205], [-9.695, 0.185, -12.003], [-4.406, 0.799, -11.808], [-3.514, 3.502, -11.669], [-6.583, -1.624, -11.689], [-1.612, 1.707, -11.226], [-9.253, 3.026, -11.208], [-7.353, 1.111, -11.025], [-1.441, 4.478, -10.409], [-10.693, -0.994, -9.771], [-4.658, 4.198, -9.751], [-8.064, -0.744, -9.738], [-3.252, 1.976, -9.723], [-5.795, 1.97, -9.673], [-9.231, 1.506, -9.666], [-1.537, 4.435, -7.98], [-10.761, -0.912, -7.875], [-7.725, -0.887, -7.865], [-4.615, -0.873, -7.858], [-3.072, 1.799, -7.848], [-6.127, 1.786, -7.825], [-9.223, 1.751, -7.823], [-1.541, 0.849, -7.298], [-0.046, 3.547, -7.276], [-3.042, 3.581, -7.268], [-6.157, 3.569, -7.243], [-7.673, 0.883, -7.226], [-4.594, 0.895, -7.221], [-9.24, -1.79, -7.219], [-1.538, 0.881, -5.375], [-9.229, -1.782, -5.34], [-10.772, 0.88, -5.366], [-6.158, 3.56, -5.35], [-7.682, 0.886, -5.342], [-3.073, 3.558, -5.359], [-4.608, 0.888, -5.338], [-10.775, -0.892, -4.73], [-7.691, -0.889, -4.716], [-9.234, 1.766, -4.725], [-4.609, -0.889, -4.723], [-6.147, 1.779, -4.721], [-1.538, 4.44, -4.731], [-3.066, 1.78, -4.732], [-10.765, -0.888, -2.836], [-7.69, -0.888, -2.836], [-9.227, 1.776, -2.836], [-4.614, -0.888, -2.836], [-6.152, 1.776, -2.836], [-1.538, 4.44, -2.836], [-3.076, 1.776, -2.836], [-9.227, 0.0, -2.205], [-6.152, 0.0, -2.205], [-7.69, 2.664, -2.205], [-3.076, 0.0, -2.205], [-4.614, 2.664, -2.205], [0.0, 0.0, -2.205], [-1.538, 2.664, -2.205], [-9.227, 0.0, -0.312], [-6.152, 0.0, -0.312], [-7.69, 2.664, -0.312], [-3.076, 0.0, -0.312], [-4.614, 2.664, -0.312], [0.0, 0.0, -0.312], [-1.538, 2.664, -0.312], [-10.765, -0.888, 0.312], [-7.69, -0.888, 0.312], [-9.227, 1.776, 0.312], [-4.614, -0.888, 0.312], [-6.152, 1.776, 0.312], [-1.538, 4.44, 0.312], [-3.076, 1.776, 0.312], [-10.765, -0.888, 2.199], [-7.69, -0.888, 2.199], [-9.227, 1.776, 2.199], [-4.614, -0.888, 2.199], [-6.152, 1.776, 2.199], [-1.538, 4.44, 2.199], [-3.076, 1.776, 2.199], [-1.538, 0.888, 2.83], [-9.227, -1.776, 2.83], [-10.765, 0.888, 2.83], [-6.152, 3.552, 2.83], [-7.69, 0.888, 2.83], [-3.076, 3.552, 2.83], [-4.614, 0.888, 2.83], [-1.535, 0.889, 4.727], [-9.227, -1.777, 4.732], [-10.761, 0.888, 4.731], [-6.155, 3.556, 4.73], [-7.69, 0.888, 4.733], [-3.075, 3.553, 4.725], [-4.614, 0.892, 4.728], [-10.764, -0.888, 5.35], [-7.695, -0.888, 5.353], [-9.225, 1.776, 5.356], [-4.612, -0.885, 5.34], [-6.153, 1.781, 5.346], [-1.536, 4.44, 5.343], [-3.072, 1.776, 5.344], [-1.536, 4.438, 7.232], [-4.612, -0.887, 7.231], [-3.067, 1.772, 7.237], [-6.153, 1.785, 7.245], [-10.764, -0.888, 7.248], [-7.701, -0.883, 7.26], [-9.224, 1.78, 7.264], [-6.148, 0.003, 7.844], [-4.599, 2.666, 7.848], [-1.534, 2.669, 7.862], [-0.01, 5.324, 7.869], [-3.07, -0.009, 7.863], [-7.688, 2.67, 7.886], [-9.245, 0.009, 7.887], [-6.141, -0.002, 9.718], [-1.525, 2.677, 9.753], [-4.575, 2.661, 9.748], [-0.021, 5.313, 9.763], [-3.072, -0.025, 9.772], [-7.678, 2.686, 9.819], [-9.277, 0.022, 9.824], [-6.09, 1.772, 10.342], [-7.713, -0.828, 10.349], [-3.024, 1.755, 10.366], [-4.611, -0.907, 10.399], [-0.04, 1.73, 10.408], [-9.251, 1.824, 10.455], [-1.538, 4.426, 10.501], [-6.464, 0.181, 11.949], [-1.515, 2.34, 12.101], [-10.615, -2.512, 12.295], [-7.43, 2.771, 12.482], [-9.415, 0.101, 12.677], [-2.349, -0.562, 12.7], [-4.804, -1.072, 12.837], [-4.184, 1.587, 12.892], [-0.619, 3.902, 14.183], [-1.191, 1.274, 14.463], [-5.869, 2.94, 14.6], [-6.674, 0.163, 14.604], [-8.985, 2.568, 15.044], [-3.329, 3.932, 15.114], [-9.422, -0.105, 15.262], [-4.013, 1.308, 15.363], [-10.682, -1.792, 16.79], [-5.282, -0.494, 16.784], [-5.839, 2.18, 17.026], [-0.457, 3.498, 16.941], [-2.683, 0.711, 17.479], [-8.119, -0.698, 17.511], [-8.712, 1.919, 17.525], [-3.25, 3.342, 17.652], [-9.941, 0.434, 19.347], [-4.507, 1.709, 19.251], [-5.086, -0.982, 19.324], [-10.492, -2.272, 19.304], [-1.929, 2.786, 19.915], [-7.379, 1.518, 19.798], [-7.976, -1.106, 20.099], [-2.526, 0.057, 19.931]]}, "structure_relaxed_in_r2scan": {"lattice_angstrom": [[0.0, 5.327, 0.0], [-10.765, -2.664, 0.0], [0.809, 2.278, 35.846]], "species": ["Ni", "Ni", "Zr", "Zr", "Zr", "Zr", "Ni", "Ni", "Zr", "Zr", "Ni", "Zr", "Ni", "Ni", "Ni", "Zr", "Si", "Si", "Si", "Si", "Si", "Si", "C", "C", "C", "C", "C", "C", "C", "Si", "Si", "Si", "Si", "Si", "Si", "Si", "C", "C", "C", "C", "C", "C", "C", "Si", "Si", "Si", "Si", "Si", "Si", "Si", "C", "C", "C", "C", "C", "C", "C", "Si", "Si", "Si", "Si", "Si", "Si", "Si", "C", "C", "C", "C", "C", "C", "C", "Si", "Si", "Si", "Si", "Si", "Si", "Si", "C", "C", "C", "C", "C", "C", "C", "Si", "Si", "Si", "Si", "Si", "Si", "Si", "C", "C", "C", "C", "C", "C", "C", "Si", "Si", "Si", "Si", "Si", "Si", "Si", "C", "C", "C", "C", "C", "C", "C", "Si", "Si", "Si", "Si", "Si", "Si", "Si", "C", "C", "C", "C", "C", "C", "C", "Si", "Si", "Si", "Si", "Si", "Si", "Si", "Ni", "Ni", "Ni", "Zr", "Zr", "Ni", "Si", "Zr", "Ni", "Zr", "Ni", "Zr", "Zr", "Zr", "Ni", "Ni", "Ni", "Ni", "Zr", "Zr", "Zr", "Zr", "Ni", "Ni", "Ni", "Ni", "Zr", "Zr", "Zr", "Zr", "Ni", "Ni"], "cartesian_positions_angstrom": [[-9.981, 0.136, -14.437], [-4.437, 1.435, -14.339], [-4.878, -1.275, -14.129], [-10.529, -2.504, -13.89], [-7.179, 1.178, -13.702], [-1.942, 2.692, -13.641], [-8.13, -1.529, -13.664], [-2.397, -0.024, -13.22], [-9.716, 0.196, -11.99], [-4.429, 0.787, -11.785], [-3.49, 3.482, -11.661], [-6.58, -1.648, -11.684], [-1.586, 1.67, -11.226], [-9.266, 3.049, -11.203], [-7.326, 1.076, -11.037], [-1.473, 4.493, -10.42], [-10.693, -0.934, -9.745], [-4.661, 4.225, -9.747], [-8.029, -0.749, -9.747], [-3.222, 1.933, -9.723], [-5.805, 1.972, -9.666], [-9.212, 1.509, -9.674], [-1.533, 4.436, -7.976], [-10.758, -0.906, -7.865], [-7.729, -0.886, -7.872], [-4.616, -0.883, -7.859], [-3.074, 1.798, -7.851], [-6.125, 1.783, -7.83], [-9.219, 1.754, -7.834], [-1.539, 0.852, -7.299], [-0.038, 3.553, -7.27], [-3.043, 3.577, -7.265], [-6.159, 3.565, -7.241], [-7.677, 0.883, -7.229], [-4.594, 0.892, -7.225], [-9.239, -1.787, -7.222], [-1.539, 0.882, -5.372], [-9.23, -1.783, -5.338], [-10.772, 0.883, -5.358], [-6.158, 3.559, -5.346], [-7.683, 0.886, -5.34], [-3.072, 3.558, -5.354], [-4.607, 0.887, -5.338], [-10.775, -0.891, -4.734], [-7.691, -0.889, -4.72], [-9.233, 1.768, -4.727], [-4.608, -0.888, -4.726], [-6.148, 1.778, -4.724], [-1.539, 4.442, -4.731], [-3.067, 1.779, -4.734], [-10.765, -0.888, -2.836], [-7.69, -0.888, -2.836], [-9.227, 1.776, -2.836], [-4.614, -0.888, -2.836], [-6.152, 1.776, -2.836], [-1.538, 4.44, -2.836], [-3.076, 1.776, -2.836], [-9.227, 0.0, -2.205], [-6.152, 0.0, -2.205], [-7.69, 2.664, -2.205], [-3.076, 0.0, -2.205], [-4.614, 2.664, -2.205], [0.0, 0.0, -2.205], [-1.538, 2.664, -2.205], [-9.227, 0.0, -0.312], [-6.152, 0.0, -0.312], [-7.69, 2.664, -0.312], [-3.076, 0.0, -0.312], [-4.614, 2.664, -0.312], [0.0, 0.0, -0.312], [-1.538, 2.664, -0.312], [-10.765, -0.888, 0.312], [-7.69, -0.888, 0.312], [-9.227, 1.776, 0.312], [-4.614, -0.888, 0.312], [-6.152, 1.776, 0.312], [-1.538, 4.44, 0.312], [-3.076, 1.776, 0.312], [-10.765, -0.888, 2.199], [-7.69, -0.888, 2.199], [-9.227, 1.776, 2.199], [-4.614, -0.888, 2.199], [-6.152, 1.776, 2.199], [-1.538, 4.44, 2.199], [-3.076, 1.776, 2.199], [-1.538, 0.888, 2.83], [-9.227, -1.776, 2.83], [-10.765, 0.888, 2.83], [-6.152, 3.552, 2.83], [-7.69, 0.888, 2.83], [-3.076, 3.552, 2.83], [-4.614, 0.888, 2.83], [-1.539, 0.884, 4.726], [-9.232, -1.78, 4.729], [-10.765, 0.885, 4.731], [-6.159, 3.552, 4.728], [-7.694, 0.885, 4.731], [-3.079, 3.547, 4.723], [-4.618, 0.887, 4.728], [-10.769, -0.891, 5.35], [-7.7, -0.891, 5.351], [-9.228, 1.773, 5.355], [-4.616, -0.892, 5.341], [-6.158, 1.777, 5.347], [-1.542, 4.434, 5.345], [-3.076, 1.77, 5.346], [-1.544, 4.428, 7.232], [-4.618, -0.897, 7.228], [-3.072, 1.762, 7.238], [-6.16, 1.778, 7.244], [-10.772, -0.895, 7.243], [-7.709, -0.889, 7.253], [-9.23, 1.775, 7.26], [-6.157, -0.007, 7.838], [-4.605, 2.652, 7.855], [-1.539, 2.658, 7.869], [-0.016, 5.317, 7.867], [-3.079, -0.018, 7.868], [-7.694, 2.668, 7.89], [-9.254, 0.003, 7.888], [-6.151, -0.013, 9.713], [-1.533, 2.659, 9.762], [-4.592, 2.646, 9.755], [-0.034, 5.3, 9.75], [-3.089, -0.031, 9.769], [-7.691, 2.691, 9.823], [-9.285, 0.019, 9.811], [-6.115, 1.757, 10.355], [-7.73, -0.818, 10.362], [-3.038, 1.743, 10.399], [-4.628, -0.916, 10.404], [-0.042, 1.709, 10.431], [-9.26, 1.818, 10.46], [-1.55, 4.417, 10.489], [-6.527, 0.202, 12.009], [-1.549, 2.346, 12.145], [-10.573, -2.419, 12.428], [-7.467, 2.765, 12.513], [-9.438, 0.139, 12.707], [-2.29, -0.506, 12.669], [-4.824, -1.107, 12.806], [-4.211, 1.541, 12.963], [-0.599, 3.955, 14.226], [-1.199, 1.335, 14.488], [-5.887, 2.942, 14.615], [-6.729, 0.18, 14.62], [-9.003, 2.624, 15.02], [-3.319, 3.98, 15.078], [-9.43, -0.068, 15.303], [-3.952, 1.365, 15.388], [-10.652, -1.756, 16.813], [-5.25, -0.477, 16.755], [-5.782, 2.173, 17.05], [-0.438, 3.538, 16.944], [-2.66, 0.74, 17.478], [-8.074, -0.725, 17.518], [-8.678, 1.897, 17.481], [-3.211, 3.365, 17.619], [-9.883, 0.419, 19.322], [-4.437, 1.767, 19.293], [-5.041, -0.93, 19.297], [-10.43, -2.289, 19.31], [-1.854, 2.777, 19.886], [-7.346, 1.536, 19.758], [-7.888, -1.11, 20.082], [-2.454, 0.053, 19.91]]}}], "notes_on_the_results": {"notes": ["in 1 of its 4 cells the two crystals have mixed, so the interface isn't abrupt: the barrier there is that of the mixed layer found, and not of the contact's own crystal and face, and the interface energy includes the heat of that reaction, as far as this thin cell and short search let it go", "the search could add or remove atoms at the chemical potentials given, as if from a reservoir, and the interface energy includes what that gained; had the two crystals been their only source, with pure elements left over, the same cells would give 1.61 J/m², or less if those elements reacted in turn"]}, "run_times": ["structure search with the learned potential PET-MAD, 8 runs (166 to 232 atoms): 555 to 1,306 s each on 16 vCPUs (AMD EPYC, Intel Xeon).", "r²SCAN relaxation in our DFT code, 4 runs (166 to 200 atoms): 244 to 737 s each on 16 vCPUs (AMD EPYC, Intel Xeon).", "r²SCAN single point in our DFT code (174 atoms): 775 s on 16 vCPUs (AMD EPYC).", "r²SCAN single point in our DFT code, 3 runs (166 to 200 atoms): 136 to 184 s each on 16 vCPUs (AMD EPYC)."]}